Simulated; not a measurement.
{"formula": "LiInSe2", "space_group": "Pna2_1", "property": "point defect", "of": {"defect": "In vacancy"}, "method": {"name": "r²SCAN+rVV10 supercell at one k-point, searched from several starting structures in PBEsol, corrected for its size, and set against HSE06's band edges", "program": "VASP 6.6.1, with our DFT code for the band edges and the permittivity, and pydefect 0.10.1 for the correction", "known_error": "This sort of defect wasn't checked systematically, but donors' levels deeper than 0.1 eV were 0.4 eV from measured ones on average, and anion vacancies' 0.6 eV, and localised holes were up to 0.8 eV too deep; formation energies were 0.5 eV off for Schottky and Frenkel pairs, nearly all in halides, and a like calculation of neutral oxygen vacancies was 0.8 eV off."}, "notes": ["Charges from +3 to −3 were calculated, in a supercell of 48 atoms whose images lie 9.9 Å apart. There, at one mean-value k-point, away from Γ, VASP relaxed 51 defect structures with PBEsol, and then, with r²SCAN+rVV10, the best at each charge that the defect held. A relaxation stops, often at its first step in the second functional, once it is predicted to gain under 4 meV more in the first or 8 meV in the second, and that gain is counted. One that runs out of steps may have up to 50 meV left. The size correction (after Kumagai and Oba) uses a static permittivity of 7.5 to 8.4 by axis.", "The remaining notes are on the crystal's structure and ground state.", "The gap in r²SCAN+rVV10 is typically 20 to 30% too narrow, by our tests."], "caution": "Some of these results are doubtful; see the notes after them.", "structure": {"cell": {"a": 7.22, "b": 8.419, "c": 6.824}, "sites": [["Li", "4a", 0.0872, 0.1233, 0], ["In", "4a", 0.0802, 0.6257, 0.0019], ["Se", "4a", 0.0811, 0.6307, 0.3823], ["Se", "4a", 0.0824, 0.121, 0.3722]], "relaxed_in": "r²SCAN+rVV10", "starting_structure": "a calculated one from the Materials Project"}, "values": {"host_band_gap_eV": 2.66, "stable_charges": [3, 2, 1, -1, -2, -3], "further_charges_may_be_stable": true, "transition_levels": [{"charges": "+3/+2", "above_valence_band_eV": 0.07, "below_conduction_band_eV": 2.58}, {"charges": "+2/+1", "above_valence_band_eV": 0.56, "below_conduction_band_eV": 2.1}, {"charges": "+1/-1", "above_valence_band_eV": 1.21, "below_conduction_band_eV": 1.45}, {"charges": "-1/-2", "above_valence_band_eV": null, "below_conduction_band_eV": null}, {"charges": "-2/-3", "above_valence_band_eV": 2.33, "below_conduction_band_eV": 0.32, "kind": "hole localised at the defect"}], "formation_energy_with_fermi_level_at_valence_band_top_eV": {"+3": 0.76, "+2": 0.83, "+1": 1.39, "-1": 3.81, "-2": 5.48, "-3": 7.81}, "formation_energy_with_fermi_level_in_mid_gap_eV": 2.48, "growth_for_these_energies": {"favours_the_defect": "most", "chemical_potentials_from_elements_at_0_K_eV": {"In": -1.97}, "in_equilibrium_with": ["elemental Se", "solid Li₂Se from the Materials Project"]}, "opposite_growth": {"chemical_potentials_from_elements_at_0_K_eV": {"In": 0.0}, "in_equilibrium_with": ["elemental In"], "adds_to_formation_energy_eV": 1.97}, "unpaired_electrons": {"+3": 0, "+2": 1, "+1": 0, "-1": 0, "-2": 1, "-3": 0}, "capture_of_a_carrier": {"charge_before": 2, "captures": "electron", "zero_phonon_line_eV": 2.1, "relaxation_energy_eV": 0.67, "mean_phonon_energy_meV": 20, "huang_rhys_factor": 34.5, "classical_barrier_to_nonradiative_capture_eV": 0.75, "emission_peak_if_radiative_eV": 1.42, "emission_width_at_300_K_eV": 0.45}}, "ground_state": {"method": "r²SCAN+rVV10", "program": "our DFT code", "energy_above_hull_meV_per_atom": 0, "magnetic_order": "none"}, "notes_on_the_results": {"notes": ["Aligned by the mean electrostatic potential, HSE06's valence-band top lies 0.29 eV below r²SCAN+rVV10's, and its conduction-band bottom 0.19 eV above r²SCAN+rVV10's, whose gap is 2.17 eV with the supercell's settings. Unless it is said below, a deep level stays put while those edges move, so its depth changes by that edge's shift.", "The level (+1/−1) is where those two charges cross, but the charge 0 may be stable between them, since its hole might trap itself in so polar a crystal, and no distortion that would trap it was calculated. The charge of +1 may not be stable at all, since the state at a charge of 0 may lie lower. The level (−1/−2) isn't settled, since if the localised hole comes out too deep, it comes out too near the valence band. The crossing (−1/−3) doesn't depend on that, and lies 2.00 eV above the valence-band top. At the level (−2/−3) the hole is localised on a single Se (one with 1 In and 2 Li neighbours). Its energy is taken from the orbital that it empties, in the distorted cell with that orbital filled, since r²SCAN would spread it out, and moves with the valence-band top from r²SCAN to HSE06.", "At a charge of −3, its 4 nearest Se (at first 2.59 Å away) move about 0.15 Å inwards. At a charge of −1, one Se atom nearby moves 1.0 Å towards the site, and then has 1 Se at 2.39 Å, 1 Li at 2.63 Å and 1 In at 2.64 Å, while one other Se atom moves 0.9 Å towards the site. At a charge of +1, one Se atom nearby moves 3.2 Å, into the empty site, and then has 3 Se at 2.52 to 2.62 Å. At a charge of +2, with one unpaired electron and 89% of the atoms' spin on four Se, one Se atom nearby moves 2.8 Å, into the empty site, and then has 3 Se at 2.45 to 2.57 Å. At a charge of +3, one Se atom nearby moves 2.6 Å, into the empty site, and then has 3 Se at 2.39 Å. At a charge of −2 the defect has the localised hole. 65% of its orbital is on one Se, with 16% in all on two more Se nearby. The first Se's 2 bonds to Li, of 2.46 Å, lengthen by between 0.07 and 0.12 Å, and its bond to In, of 2.47 Å, lengthens by 0.10 Å. The Se moves 0.19 Å relative to those neighbours.", "At a charge of +2 the defect can capture an electron from the conduction-band bottom, which frees 2.10 eV. The atoms then move, by 5.8 amu^½ Å in mass-weighted distance, and give 0.67 eV to phonons, so the emission peaks at 1.42 eV. Of that relaxation, 0.12 eV is the correction for the cell's size, mostly for the ions' polarisation beyond it. The motion and its forces are only those within the cell. By the forces that set off that motion, the phonons' mean energy is 20 meV, and so the Huang–Rhys factor is 35. That makes the band 0.27 eV wide at half its height in the cold, and 0.45 eV at 300 K. The two states' parabolas cross 0.75 eV up, which is the classical barrier to capture without light. Any error in HSE06's gap passes into these energies. Stiff modes rule the phonons' mean energy, so the Huang–Rhys factor is a lower bound. In our tests in GaN, this method's emission peaks were 0.15 to 0.9 eV too low.", "At a charge of +3, +1, 0 and −1 at least one starting structure didn't settle, or rearranged the whole cell, and is left out. At a charge of −1 or above, the vacancy's holes can bond the anions around it in many ways. So further starting structures brought those anions together, or moved one towards the empty site. The most promising new structures, if any, were also relaxed in r²SCAN+rVV10, and count where it finds them clearly lower. A still lower one isn't ruled out. That near the valence-band top, and at so high a charge, (+3/+2) may not lie in the gap at all, given the error of the correction for the cell's size.", "These further numbers aren't settled. A state at a charge of 0 isn't counted, since this method can't put a further, loosely held hole on the same footing as the trapped first one. If it is counted, then by r²SCAN+rVV10's own states, at +3, +2, +1, 0, −1, −2 and −3, without the trapped one, the metastable (0/−1) lies 1.14 eV above the valence-band top.", "These numbers aren't settled, and are only for information. Counted from the valence-band top, the runs put the level (−1/−2) at 1.67 eV.", "With the Fermi level less than 0.05 eV below the conduction-band bottom its energy is below zero, so it would form until it had pushed the Fermi level back.", "The size correction reaches 2.7 eV, so the energy at a charge of −3 is less sure. The level (+3/+2) lies inside r²SCAN's own valence band, and would leave the gap if it moved with that edge to HSE06's. At a charge of +1, +2 and +3 it has in effect become Se on In's site beside a vacancy of Se. No barrier to that change was calculated, so a plain vacancy may persist, with other levels. Only the nearest neighbours are listed, so longer bonds may be left out. HSE06 often makes so wide a gap too narrow, by a few tenths of an eV or, in the widest, by over 2 eV, so levels may lie further from one edge or both than is given, and one just inside the true gap may be missed. The edges' error also passes into the formation energies of charged states, and of those with a shallow or localised carrier.", "Another form of this crystal is 1 meV per atom lower, so this one may be unstable to a distortion that this supercell can't hold."]}, "run_times": {"this_property": ["Our DFT code, r²SCAN single point, 2 runs (16 atoms): 13 s (24 k-points) and 29 s (96 k-points) on 4 vCPUs (Intel Xeon 6975P-C).", "Our DFT code, r²SCAN single point with band energies, 3 runs (16 atoms): from 15 s (24 k-points, bands at 4 k-points) to 53 s (54 k-points, bands at 4 k-points) on 4 vCPUs (Intel Xeon), summing to 2.0 min.", "Our DFT code, HSE06 single point (16 atoms, 36 k-points): 1.8 min on 16 vCPUs (AMD EPYC).", "Our DFT code, r²SCAN DFPT Γ-point phonons, permittivity and Born charges with their ground state (16 atoms, 36 k-points, further k-points of its own for the field's response): 73 s on 16 vCPUs (AMD EPYC).", "pydefect, finite-size charge corrections, 67 runs: 1 to 4 s each on 4 vCPUs, summing to 2.6 min.", "Its runs, timed or not, include those on the perfect crystal, and any on an element, but not those behind its hull of competing phases."]}}